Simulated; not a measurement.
{"property": "core-level binding energies and their shifts (XPS)", "surface": "bare 4H-SiC(11-20)", "species": "EtOH (ethanol), adsorbed whole. Its O is bonded to 1 Si of the surface.", "structure_from": "r²SCAN+rVV10 in our DFT code relaxed it, after a search with a learned potential. It's the lowest structure found in which the adsorbate stays whole, but the search also met a lower product of a reaction. In that functional it lies at -1.85 eV from the clean slab and the free adsorbate.", "series": ["Core levels after adsorption of water and the alcohols, ROH, on bare 4H-SiC(11-20), changing the group R", "Core levels after adsorption of EtOH on the bare nonpolar faces of hexagonal semiconductors, changing the compound"], "slab": "The slab was cut from the bulk crystal, with 7 atomic layers and a bare, relaxed back. The lowest 3 are held. The best arrangements from annealing with the learned potential PET-MAD-S were at most 0.01 eV lower in DFT. Here its cell has 56 Si, 58 C, O and 6 H in all, on 1.07 nm², which makes 0.93 of the added species per nm².", "definition": "A binding energy is the energy that takes one electron out of that atom's core shell, with the other electrons relaxed and the nuclei held, as in the main line of an X-ray photoelectron spectrum (XPS). It counts from the clean face's vacuum level, with the substrate's own lines held where they are on the clean face, as spectra are aligned in practice. A measured spectrum counts from the sample's Fermi level, and so lies several eV lower, so it's the distances between the lines here, the substrate's included, that compare with one. A shift is this line less the other, so that a positive one is a higher binding energy. Its initial-state part is the change in the depth of the shell's Kohn–Sham level without a hole, and its final-state part is the rest, which is negative where the hole is better screened. Satellites, multiplets and vibrations are left out.", "method": "Plane-wave PAW DFT in VASP 6.6.1, in r²SCAN, HSE06 and PBEsol, all on that one structure, with a cutoff of 450 eV, real-space projectors, Gaussian smearing of 0.05 eV, a shifted 2×2 mesh, and the Coulomb kernel cut off across the vacuum. The PAW files are Si_GW, C, O and H. Each energy is the difference of two self-consistent total energies, with and without the hole (ΔSCF). The hole is spherical and has no spin, and the rest of the core is frozen. The runs have no spin. The electron leaves the slab. Our own classical correction turns the thin slab, with a hole in every cell, into a thick solid with one hole. It treats the hole as a charge in a layered dielectric (after Komsa and Pasquarello, Phys. Rev. Lett. 110, 095505, 2013), whose permittivity is the slab's own answer to a field in r²SCAN. With a hole the bands' fillings are held, with few or no empty bands, so VASP's warnings of too few bands and of their order are expected. The energy is minimised until a step gains under 3 meV, or for at most 16 steps (twice, if those still gain over 30), in PBEsol from the ground state's orbitals, and then in each other functional from the last one's. That aims at the state which grows out of the ground state, though where the hole pulls an empty level down, electrons can drift into it. HSE06 took one point of that mesh, plus r²SCAN's change from there to the whole mesh. Charges are Bader's, from critic2, and count the hole's own. They're only a rough guide to a shift, since a hole makes its atom's basin swell, and the border between two atoms of one element moves easily. So a species' gain of Bader electrons overstates what the hole draws from the slab, most of all where its atom is bonded to the surface. A bond here is a distance within about 0.4 Å of the sum of two covalent radii.", "scale": "The calculation gives only differences, so each functional is made to match one measured line of each element, which no shift depends on: O 1s at 539.9 eV in H2O gas (as given by Ozaki et al., 2016); C 1s at 290.84 eV in CH4 gas (as given by Wang and Chong, 2025); Si 2p3/2 at 107.1 eV in SiH4 gas (our estimate from the 107.3 eV that Ozaki et al., 2016 give for Si 2p, which we take for the doublet's centre).", "known_errors": "Our lab check was on bare and ended faces of Si, Ge, diamond and SiC, small organic molecules on Si and Ge, and bare III–V faces. r²SCAN missed 31 measured shifts between two lines of one element in one sample by 0.12 eV on average, or 25% of their mean size (HSE06 by 0.12 eV and PBEsol by 0.14 eV), and by 0.6 at most, and had the right sign in 24 of the 25 of 0.2 eV or more. It missed 6 distances between lines of unlike elements by 0.17 eV on average, or 0.06% (HSE06 by 0.16 eV and PBEsol by 0.24 eV), and by 0.3 at most. In a change of those from one species or surface to another it missed by 0.23 eV, or 25% of the changes' mean size. That met our own marks. On the molecules by which we chose the PAW files, r²SCAN's shifts differed on average from those of all-electron PySCF, whose whole core relaxes, by 0.03 eV for O (2%; 8 molecules; 0.05 eV in the final-state part alone), 0.05 eV for C (1%; 10 molecules; 0.03 eV in the final-state part alone) and 0.18 eV for Si (7%; 6 molecules; 0.11 eV in the final-state part alone). In tests on a few insulators and semiconductors, a line moved by 0.03 eV on average and 0.16 at most with the holes twice as far apart, at the same coverage (21 holes, in PBEsol); by 0.03 eV on average and 0.10 at most with a thicker slab (9 holes, in PBEsol); by 0.01 eV on average and 0.08 at most with a finer k-mesh (15 holes, in PBEsol); by 0.03 eV on average and 0.13 at most with a cutoff of 600 eV and exact projectors (9 holes, in r²SCAN). Between our thin slabs of one compound, the distance of the substrate's own lines from each other varies by up to about 0.4 eV (0.7 in SrTiO₃). No shift of a surface species from a free molecule was checked against measurements, and such a one also has the error of the face's vacuum level. The lines are for this coverage, and include the field of the species in the other cells. In three PBEsol tests outside metals, a quarter of the coverage moved a line by 0.14 to 0.37 eV, or 14 to 27% of the species' change to the vacuum level. A line also depends on its structure: bonds 0.02 Å shorter moved one molecule's Hf 4f by 0.22 eV.", "substrate": {"about": "Its own lines are of a hole on one atom near the clean slab's middle, which is only 5 Å under its outermost atoms, moved by their initial-state shifts to the mean of that element's atoms there.", "binding_energy_eV": {"Si 2p3/2": {"r²SCAN": 105.53, "HSE06": 105.56, "PBEsol": 105.57}, "C 1s": {"r²SCAN": 287.81, "HSE06": 287.9, "PBEsol": 288.1}}, "standard_deviation_of_those_atoms'_levels_in_r²SCAN_eV": {"Si": 0.1, "C": 0.08}, "electronic_permittivity_in_the_slab's_middle_in_r²SCAN": 7.4, "change_of_the_vacuum_level_from_the_clean_face's_in_r²SCAN_eV": -0.91}, "lines": [{"line": "O 1s", "atom": "O1", "which_is": "O in EtOH, bonded to H and C, and to Si of the surface", "atoms_like_it_with_itself": 1, "bond_lengths_ang": {"H": [1.02], "C": [1.47], "surface Si": [1.82]}, "height_over_the_clean_face's_outermost_heavy_atom_ang": 1.3, "binding_energy_eV": {"r²SCAN": 539.15, "HSE06": 539.13, "PBEsol": 539.14}, "shifts": [{"from": "free EtOH's O bonded to H and C", "eV": {"r²SCAN": 0.38, "HSE06": 0.37, "PBEsol": 0.31}, "initial-state_part_in_r²SCAN_eV": 3.03, "final-state_part_in_r²SCAN_eV": -2.65}], "in_r²SCAN": {"bader_charge_without_and_with_the_hole_e": [-1.36, -0.85], "species'_gain_of_bader_electrons_with_the_hole": 0.26, "correction_for_the_hole's_images_already_included_eV": 3.15}}, {"line": "C 1s", "atom": "C2", "which_is": "C in EtOH, bonded to 2 H, O and C", "atoms_like_it_with_itself": 1, "bond_lengths_ang": {"H": [1.09, 1.09], "O": [1.47], "C": [1.5]}, "height_over_the_clean_face's_outermost_heavy_atom_ang": 2.4, "doubt": "Its energy was slow to settle, probably as electrons drifted into a level that the hole pulls down. So every functional's value may include some or all of that transfer, and a measured line may be split, or lie higher. ", "binding_energy_eV": {"r²SCAN": 292.27, "HSE06": 292.33, "PBEsol": 292.17}, "shifts": [{"from": "the substrate's own line", "eV": {"r²SCAN": 4.46, "HSE06": 4.44, "PBEsol": 4.07}, "initial-state_part_in_r²SCAN_eV": 2.71, "final-state_part_in_r²SCAN_eV": 1.75}, {"from": "free EtOH's C bonded to 2 H, O and C", "eV": {"r²SCAN": -0.07, "HSE06": -0.04, "PBEsol": -0.19}, "initial-state_part_in_r²SCAN_eV": 1.68, "final-state_part_in_r²SCAN_eV": -1.75}], "in_r²SCAN": {"bader_charge_without_and_with_the_hole_e": [0.43, -0.6], "species'_gain_of_bader_electrons_with_the_hole": 0.21, "correction_for_the_hole's_images_already_included_eV": 3.39}}, {"line": "C 1s", "atom": "C3", "which_is": "C in EtOH, bonded to 3 H and C", "atoms_like_it_with_itself": 1, "bond_lengths_ang": {"H": [1.09, 1.09, 1.09], "C": [1.5]}, "height_over_the_clean_face's_outermost_heavy_atom_ang": 3.4, "binding_energy_eV": {"r²SCAN": 290.94, "HSE06": 290.94, "PBEsol": 290.88}, "shifts": [{"from": "the substrate's own line", "eV": {"r²SCAN": 3.13, "HSE06": 3.04, "PBEsol": 2.78}, "initial-state_part_in_r²SCAN_eV": 0.93, "final-state_part_in_r²SCAN_eV": 2.2}, {"from": "free EtOH's C bonded to 3 H and C", "eV": {"r²SCAN": 0.2, "HSE06": 0.19, "PBEsol": 0.11}, "initial-state_part_in_r²SCAN_eV": 1.52, "final-state_part_in_r²SCAN_eV": -1.32}], "in_r²SCAN": {"bader_charge_without_and_with_the_hole_e": [0.16, -1.1], "species'_gain_of_bader_electrons_with_the_hole": 0.13, "correction_for_the_hole's_images_already_included_eV": 3.67}}, {"line": "Si 2p3/2", "atom": "Si4", "which_is": "surface Si bonded to 3 C, and to O of the species", "atoms_like_it_with_itself": 1, "bond_lengths_ang": {"C": [1.79, 1.8, 1.88], "species O": [1.82]}, "height_over_the_clean_face's_outermost_heavy_atom_ang": -0.1, "binding_energy_eV": {"r²SCAN": 105.73, "HSE06": 105.77, "PBEsol": 105.72}, "shifts": [{"from": "the substrate's own line", "eV": {"r²SCAN": 0.2, "HSE06": 0.21, "PBEsol": 0.16}, "initial-state_part_in_r²SCAN_eV": -0.05, "final-state_part_in_r²SCAN_eV": 0.25}], "in_r²SCAN": {"bader_charge_without_and_with_the_hole_e": [2.84, 2.12], "correction_for_the_hole's_images_already_included_eV": 2.86}}], "agreement_of_the_functionals": {"shifts_whose_sign_they_agree_on": 5, "shifts_whose_sign_they_disagree_on": 0, "other_shifts_within_0.1_eV_of_zero_in_one_or_more": 1, "their_mean_span": "0.18 eV, or 13% of the shifts' mean size"}, "clean_face's_top_atoms'_binding_energies_in_r²SCAN_eV": ["C bonded to 3 Si, 0.0 Å deep: 287.25", "Si bonded to 3 C, 0.3 Å deep: 105.29", "Si bonded to 4 C, 1.5 Å deep: 105.42", "C bonded to 4 Si, 1.5 Å deep: 287.97"], "structure": {"about": "In Å, with z along the outward normal. The atoms with lines are numbered, and the rest of the species and the slab's nearest atoms follow.", "cell_ang": [[10.652, 0.0, 0.0], [0.0, 10.068, 0.0], [0.0, 0.0, 24.0]], "atoms": ["O1 0.00 0.00 0.00", "C2 0.66 -0.69 1.12", "C3 1.02 0.32 2.17", "Si4 -0.82 -0.82 -1.39", "H 0.15 0.87 2.52", "H 1.75 1.04 1.78", "H 1.47 -0.19 3.02", "H 1.53 -1.20 0.71", "H -0.08 -1.42 1.46", "H 0.47 0.86 -0.28", "C -0.71 -2.61 -1.31", "C -2.49 -0.15 -1.31", "C 0.18 -0.16 -2.84", "C 1.08 2.36 -1.32", "C 2.86 -0.13 -1.29", "Si 2.69 1.61 -1.54", "Si 0.16 1.72 -2.83", "Si -3.36 -0.79 -2.78", "Si -2.28 -3.40 -1.51", "Si -0.71 -0.80 -4.38", "Si 0.18 -3.29 -2.77", "Si -2.68 1.58 -1.52", "Si 1.95 -0.79 -2.79", "C -3.37 -2.67 -2.82", "C -2.49 -0.18 -4.38", "Si 3.01 6.63 -1.53", "C -0.69 -2.70 -4.37", "C -1.59 2.36 -2.82", "Si 1.24 4.12 -1.55"]}, "run_times": ["the ground state of a slab in VASP, in PBEsol and then r²SCAN, with its answer to a field (121 atoms): 1,134 s on 16 vCPUs (AMD EPYC).", "the ground state of a slab in VASP, in PBEsol and then r²SCAN and then HSE06 (121 atoms): 1,263 s on 16 vCPUs (AMD EPYC).", "a core hole of a slab in VASP, in PBEsol and then r²SCAN, 4 runs (121 atoms): 300 to 355 s each on 16 vCPUs (Intel Xeon).", "a core hole of a slab in VASP, in PBEsol and then r²SCAN and then HSE06, 4 runs (121 atoms): 485 to 998 s each on 16 vCPUs (AMD EPYC, Intel Xeon)."]}